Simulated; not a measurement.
{"formula": "Cs2VI2Cl4", "space_group": "Immm", "property": "Bader charges", "method": {"name": "r²SCAN+U+rVV10 (U = 1 eV on V), with Bader's analysis of the density", "program": "our DFT code", "known_error": "In our tests on over 100 crystals, our DFT code's and VASP's mean charges of an element differed by 0.01 e in the median, and by about 0.3 e at most, in perchlorates, where our DFT code's match a calculation with all the electrons."}, "notes": ["A Bader charge is not an oxidation state: in a salt it's usually smaller, and in an alloy it also counts how the atoms share the space.", "Our own script averages the atoms' charges, and gives any maximum of the density on a bond between two like atoms of a non-metal or metalloid to those atoms.", "The values leave out spin–orbit coupling.", "The remaining notes are on the crystal's structure and ground state.", "The ground state's two gaps alone don't show whether spin–orbit coupling has inverted the bands.", "In our tests on five chlorides and bromides, the gap in r²SCAN with a U was up to 1.5 eV too narrow.", "With spin–orbit coupling a gap in r²SCAN+U+rVV10 is usually too narrow, unless the bands are inverted, so it needn't be nearer the real one than the gap without.", "r²SCAN+U+rVV10 can choose the wrong magnetic order, or give one to a crystal that really has none.", "A U can give moments to a compound with one d electron that really has none, as it does the metal SrVO₃, and VO₂, whose ions really pair.", "With a U, an order of the d orbitals can distort a crystal far more than it really does."], "caution": "The crystal's structure or ground state is in some doubt; see the notes after the results.", "values": {"mean_charges_e": {"Cs": 0.86, "V": 1.81, "I": -0.48, "Cl": -0.64}, "mean_basin_volumes_Å3": {"Cs": 37.2, "V": 9.1, "I": 44.9, "Cl": 30.6}}, "structure": {"cell": {"a": 7.756, "b": 7.764, "c": 9.811}, "sites": [["Cs", "4i", 0, 0, 0.2502], ["V", "2b", 0, 0.5, 0.5], ["I", "4j", 0.5, 0, 0.2813], ["Cl", "8n", 0.2881, 0.209, 0]], "relaxed_in": "r²SCAN+U+rVV10 (U = 1 eV on V)", "starting_structure": "a calculated one from the Alexandria database"}, "ground_state": {"method": "r²SCAN+U+rVV10", "program": "our DFT code", "energy_above_hull_meV_per_atom": 95, "magnetic_order": "ferromagnetic", "kind_of_order_is_decided_in_this_method": false}, "notes_on_the_results": {"notes": ["The remaining notes are on the crystal's structure and ground state.", "The crystal's structure is within 0.1 Å of space group I4/mmm.", "The crystal's relaxation began in space group I4/mmm with 9 atoms in the primitive cell, and didn't keep that symmetry.", "The magnetic order is undecided, since the lowest states are too close to rank with confidence. The spins lie 7.4 Å or more apart and hardly couple, so they would be paramagnetic at all but the lowest temperatures.", "The gap depends on the order: in r²SCAN+U+rVV10 and on the same k-points, another state, with opposed spins and no net moment, has a gap that is 0.08 eV wider."]}, "run_times": {"this_property": ["Our DFT code, r²SCAN+U+rVV10 single point with Bader charges (9 atoms, 128 k-points, spin-polarised): 27 s on 16 vCPUs (Intel Xeon)."]}}